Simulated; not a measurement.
{"formula": "La3Pd4Zn7", "space_group": "C2/m", "property": "electric field gradients and quadrupole couplings", "method": {"name": "r²SCAN", "program": "our DFT code", "known_error": "In our tests on 74 crystals, 83 quadrupole couplings of various elements lay typically 10% from the measured ones, and within 25% four times in five, though small ones can be far off."}, "notes": ["The gradients are for atoms at rest. Vzz is the tensor's principal value of largest size. A coupling is the size of eQVzz/h, for the isotope's tabulated quadrupole moment Q (Stone, IAEA, INDC(NDS)-0833, 2021). A site's number counts its element's sites in the structure's order."], "caution": "Some of these results are doubtful; see the notes after them.", "structure": {"cell": {"a": 15.576, "b": 4.424, "c": 9.349, "beta": 123.7}, "sites": [["La", "2a", 0, 0, 0], ["La", "4i", 0.3016, 0, 0.3008], ["Pd", "4i", 0.1132, 0, 0.8335], ["Pd", "4i", 0.3343, 0, 0.7054], ["Zn", "2c", 0, 0, 0.5], ["Zn", "4i", 0.1316, 0, 0.4113], ["Zn", "4i", 0.3241, 0, 0.9821], ["Zn", "4i", 0.4972, 0, 0.7017]], "relaxed_in": "r²SCAN", "starting_structure": "a calculated one from the Alexandria database"}, "values": {"sites": {"La1": {"Vzz_1e21_V_per_m2": -3.26, "asymmetry": 0.1, "Vzz_axis": "towards a neighbouring Zn", "isotope": "139La", "quadrupole_coupling_size_MHz": 16.2, "highest_NQR_line_MHz": 3.48}, "La2": {"Vzz_1e21_V_per_m2": -6.41, "asymmetry": 0.99, "isotope": "139La", "quadrupole_coupling_size_MHz": 31.9, "highest_NQR_line_MHz": 6.12}, "Pd1": {"Vzz_1e21_V_per_m2": 13.8, "asymmetry": 0.26, "isotope": "105Pd", "quadrupole_coupling_size_MHz": 220, "highest_NQR_line_MHz": 65.3}, "Pd2": {"Vzz_1e21_V_per_m2": -7.24, "asymmetry": 0.16, "isotope": "105Pd", "quadrupole_coupling_size_MHz": 116, "highest_NQR_line_MHz": 34.5}, "Zn1": {"Vzz_1e21_V_per_m2": -3.35, "asymmetry": 0.39, "isotope": "67Zn", "quadrupole_coupling_size_MHz": 9.87, "highest_NQR_line_MHz": 2.88}, "Zn2": {"Vzz_1e21_V_per_m2": 3.13, "asymmetry": 0.63, "isotope": "67Zn", "quadrupole_coupling_size_MHz": 9.24, "highest_NQR_line_MHz": 2.6}, "Zn3": {"Vzz_1e21_V_per_m2": 3.32, "asymmetry": 0.5, "isotope": "67Zn", "quadrupole_coupling_size_MHz": 9.78, "highest_NQR_line_MHz": 2.81}, "Zn4": {"Vzz_1e21_V_per_m2": 4.56, "asymmetry": 0.21, "isotope": "67Zn", "quadrupole_coupling_size_MHz": 13.4, "highest_NQR_line_MHz": 4.0}}}, "ground_state": {"method": "r²SCAN", "program": "our DFT code", "energy_above_hull_meV_per_atom": 19, "magnetic_order": "none"}, "notes_on_the_results": {"notes": ["The gradient at Pd1 and Pd2 is what is left of large parts that cancel. In our repeats of gradients over 0.3 × 10²¹ V/m² that passed our other checks, our DFT code's and VASP's sizes differed by over a quarter at 3 of 36 sites of Pd and 12 of 55 of Pt.", "At Pd1, Pd2, Zn1, Zn2, Zn3 and Zn4, a coarser mesh of k-points may change the gradient by up to a quarter, or by 0.04 × 10²¹ V/m² where it is small.", "Where the asymmetry is near 1, Vzz's sign and axis say little."]}, "run_times": {"this_property": ["Our DFT code, r²SCAN single point with electric field gradients, 2 runs (14 atoms): 22 s (400 k-points) and 39 s (756 k-points) on 16 vCPUs (AMD EPYC)."]}}